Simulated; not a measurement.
{"fragment": "Ni(CH2CHCH2)2", "formula": "NiC6H10", "covered_by": "CH3*, 6 in the cell, or 5.2 a nm²", "face": "NiSi₂(111)", "about": "Part of a network of reactions for the thermal atomic layer deposition of NiSi2 on itself. The slab was cut from the crystal at rev-vdW-DF2's lattice (a = 5.437 Å), and is 10.9 Å thick, with its lowest 50% of atoms held and Si outermost. In rev-vdW-DF2 it had the lowest surface energy of 18 endings of 9 low-index faces that aren't polar, each in its smallest cell, at chemical potentials midway between those of the film's equilibria with its two neighbouring solids. In rev-vdW-DF2's tests of this slab with Cl, CO and an adatom, a finer k-mesh than the energies' moved an energy of adsorption by up to 0.02 eV (2.5%), a wider cell (where the site was the same) by 0.009 eV (1.1%), and more held layers by 0.01 eV (1.2%), where the percentages are of those energies' mean size.", "method": "Plane-wave PAW DFT in our DFT code. rev-vdW-DF2 made the structures and vibrations, from starts that learned potentials proposed, and r²SCAN+rVV10, optB88-vdW and RPBE are single points on those structures. optB88-vdW is close kin to rev-vdW-DF2, so their agreement shows little. RPBE has no dispersion, so it binds large fragments too weakly, to the slab and to each other. A star marks what is adsorbed. Energies are electronic, with no zero-point energy unless they say so. PET-MAD ran with D3 dispersion. The slab is Ni36Si72, with its lowest 54 atoms held, in a cell of 1.15 nm² by 30 Å, with a dipole correction. Its k-mesh is 2×2 shifted for structures and 3×3 shifted for energies, which are extrapolated from a Gaussian smearing of 0.2 eV. Each energy had a search for lower electronic states. rev-vdW-DF2's also tested for a magnet, and the other methods have spin only where it found one. In a bond or a structure the slab's atoms are marked (s) and the layer's (l), and z is from the slab's highest atom under the layer alone. Atoms count as bonded within 1.22 times the sum of their covalent radii plus 0.1 Å, and hollows of different stacking aren't told apart. Wavenumbers are with the slab held still, so by the reduced mass the stretch of a bond to one of its atoms is too low, by up to about half where that atom is much the lighter. The layer is held still too, so the stretch of a heavy atom's bond to one of its light atoms can be several times too low. The layer's copies are spectators, and whatever the equation names is added to them. Every structure has that same count, which stay whole on the slab but are arranged anew, and its energy is taken against the layer alone, as its own search arranged it, which needn't be the lowest way. What is added can squeeze the spectators into the rest of a small cell, which can cost more than on a wide face at this coverage. Only a metal atom that is added, bare or in a complex, may bond to spectators, and not if one of its ligands is their like. Any other bond to one counts as another species, and so as another step. Whether such a layer would form, or last at a process's temperature, isn't tested here.", "the_layer_alone_in_rev-vdW-DF2": {"copies_by_their_bonds": {"C to 1 Si": 6}}, "known_errors": ["Against 9 binding energies of H, O and small molecules on Ru, Rh and Ir, derived from measurements, the mean absolute error was 0.33 eV (29% of the mean size) in rev-vdW-DF2, 0.49 (43%) in r²SCAN+rVV10, 0.33 (29%) in optB88-vdW and 0.29 (25%) in RPBE. In rev-vdW-DF2, all of them were too strong. RPBE's error is mostly that of NH₃ and two alkanes, which it binds too weakly or not at all. In rev-vdW-DF2, 7 differences between them of over 0.2 eV (0.61 on average) were 25% off, and 100% had the right sign. So rev-vdW-DF2 missed our pass mark (0.2 eV and 25%, with differences under 50% off and 85% right in sign). Trends between faces are barely tested. No measured case had a halogen, a precursor or a large ligand, or was on Mo or a compound.", "In all 26 whole reactions that were checked against tabulated enthalpies (of metal halides, carbonyls and RuO₄), all four methods put the way from the gaseous precursor to the film too far uphill, by a mean 1.6 to 1.9 eV a molecule (47% to 57% of the mean size). Their spread doesn't show this error, and how it's shared among the steps is unknown.", "That check is of clean faces. Among spectators only two values were checked, water's binding among O on Ru and CO's barrier to burning among O on Rh (with 0.44 of a layer, against the measured 0.5), and the mean absolute error was 0.18 eV (20% of the mean size) in rev-vdW-DF2, 0.33 (37%) in r²SCAN+rVV10, 0.18 (21%) in optB88-vdW and 0.27 (30%) in RPBE. These are too few for a pass.", "A lower arrangement may exist. A fragment that is no step's reactant has seldom had such a start.", "Of 161 random states and tops on covered faces, a search twice as long from another seed found one lower by over 0.1 eV for 29 (18%), by 1.12 eV at most, and only a higher one for 25. It found one for 1 of the 2 that had none.", "In 14 random cases with no spin in the narrower cells, VASP's r²SCAN+rVV10 gave the saddles' heights over their two ends within 0.008 eV of this program's on average (1.0% of their mean size), and 0.04 eV at worst."], "search": "The learned potential PET-MAD relaxed 56 starts, and then 32 changes to the lowest. The starts brought the free molecule down onto the layer or into a hole in it, or took its poses from the clean face, so a lower form may lie behind a barrier. Another learned potential relaxed the lowest again. DFT relaxed 6 of the proposed structures. The given state is from one that was taken from the path of a step.", "reaction": "Ni(CH2CHCH2)2(g) → Ni(CH2CHCH2)2*", "its_energy_eV": {"covered": {"rev-vdW-DF2": -1.62, "r²SCAN+rVV10": -1.9, "optB88-vdW": -1.73, "RPBE": 0.48, "range": "2.38 eV, 166% of their mean size (0.28 eV without RPBE)", "signs": "differ, but only by RPBE's"}, "clean": {"rev-vdW-DF2": -2.9, "r²SCAN+rVV10": -3.17, "optB88-vdW": -2.99, "RPBE": -1.52}}, "rise_from_the_clean_face_eV": {"rev-vdW-DF2": 1.27, "r²SCAN+rVV10": 1.27, "optB88-vdW": 1.26, "RPBE": 2.0, "range": "0.74 eV, 51% of their mean size (0.01 eV without RPBE)", "signs": "agree"}, "entrance": "PET-MAD pressed the molecule through the layer onto the slab and lifted it off in several ways, and DFT relaxed only the highest point of the lowest one or two, with the height of its centre held and springs that keep its bonds from stretching far, which can raise it. A point whose layer then moved by over 0.8 Å is passed over, so the easiest way in may be lower. It lay 3.8 Å from the slab, and at -0.22 eV against the free molecule in rev-vdW-DF2. So no clear barrier over the gas was seen, but the potential may hide one further in. The layer moved by up to 0.4 Å in that relaxation, so a point further in may lie higher.", "in_rev-vdW-DF2": {"bonded": "Ni to 1 Si; C to 1 Si (×2)", "bonded_on_the_clean_face": "Ni to 1 Ni and 2 Si; C to 1 Si (×2)", "bonds_to_the_slab_Å": {"Ni1–Si(s)": [2.27], "C7–Si(s)": [1.91], "C10–Si(s)": [1.91]}, "own_bonds_Å": {"Ni1–C2": 2.03, "Ni1–C5": 2.16, "C2–C5": 1.39, "C5–C7": 1.5, "Ni1–C13": 2.08, "C10–C13": 1.5, "Ni1–C15": 2.05, "C13–C15": 1.39}, "bader_charge_e": -1.3, "bader_charges_e": {"Ni1": 0.23, "C2": -0.12, "C5": -0.1, "C7": -0.61, "C10": -0.61, "C13": -0.1, "C15": -0.12}, "work_function_eV": {"the_layer_alone": 4.17, "with_it": 3.79}, "to_the_nearest_spectators_Å": ["H11–H(l) 2.04", "H12–H(l) 2.05", "H8–H(l) 2.18"], "structure_Å": "Ni1 0.00 0.00 1.87; C2 1.19 0.54 3.42; H3 1.05 -0.23 4.19; H4 0.98 1.56 3.74; C5 2.08 0.32 2.36; H6 2.51 -0.68 2.28; C7 2.95 1.38 1.79; H8 2.55 2.38 2.00; H9 3.94 1.31 2.28; C10 -2.32 -1.94 1.84; H11 -1.55 -2.63 2.24; H12 -3.28 -2.24 2.31; C13 -1.99 -0.51 2.15; H14 -2.56 0.22 1.56; C15 -1.43 -0.06 3.33; H16 -1.16 -0.77 4.12; H17 -1.58 0.97 3.67; Si(s) -0.47 1.27 0.05; Si(s) 3.25 1.25 -0.10; Si(s) -2.45 -2.12 -0.05; H(l) -0.99 -4.59 2.27; H(l) -5.33 -2.19 2.32; H(l) 2.33 4.53 2.31"}, "run_times": ["a search for a fragment's layers with the learned potential PET-MAD (180 atoms): 7,710 s on 16 vCPUs (AMD EPYC).", "anneals by molecular dynamics, and relaxations with a learned potential, and not DFT (132 atoms): 97 s on one shared H100.", "relaxations with a learned potential, and not DFT, 2 runs (132 to 149 atoms): 1 to 2 s each on one shared H100.", "rev-vdW-DF2 relaxation of a slab in our DFT code, 9 runs (132 to 149 atoms): 87 to 715 s each on 16 vCPUs (AMD EPYC, Intel Xeon).", "rev-vdW-DF2 single point on a slab in our DFT code, with a search for lower electronic states, 8 runs (132 to 149 atoms): 36 to 1,416 s each on 16 vCPUs (AMD EPYC, Intel Xeon).", "a search for a fragment's poses with the learned potential PET-MAD (125 atoms): 778 s on 16 vCPUs (AMD EPYC).", "a search for a fragment's poses among spectators with the learned potential PET-MAD (149 atoms): 1,860 s on 16 vCPUs (Intel Xeon).", "r²SCAN+rVV10 single point on a slab in our DFT code, with a search for lower electronic states, 4 runs (132 to 149 atoms): 187 to 337 s each on 16 vCPUs (AMD EPYC, Intel Xeon).", "optB88-vdW single point on a slab in our DFT code, with a search for lower electronic states, 4 runs (132 to 149 atoms): 60 to 231 s each on 16 vCPUs (AMD EPYC, Intel Xeon).", "RPBE single point on a slab in our DFT code, with a search for lower electronic states, 4 runs (132 to 149 atoms): 84 to 199 s each on 16 vCPUs (Intel Xeon).", "rev-vdW-DF2 force constants of an adsorbate by finite differences in our DFT code, 3 runs (149 atoms): 825 to 2,295 s each on 16 vCPUs (AMD EPYC, Intel Xeon).", "rev-vdW-DF2 relaxation with a molecule's height held in our DFT code, with the learned potential PET-MAD choosing the steps, 2 runs (149 atoms): 301 to 326 s each on 16 vCPUs (AMD EPYC, Intel Xeon)."]}